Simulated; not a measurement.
{"material": "amorphous SiO₂/largely crystalline HfO₂ with an oxide layer of 75% Ta and 25% Pr", "family": "dipole layers between amorphous silica and largely crystalline hafnia", "design": {"dopant": "Pr", "codopant": "Ta", "share": 75}, "added_cations_1e14_per_cm2": {"Pr": 1.81, "Ta": 5.44}, "method": "Learned potentials made this structure. NEP89 quenched the two films, and PET-MAD relaxed them, and then, with every mass set to 25 u, melted the middle of the stack at 5000 K, held it at 3200 K for 4.5 ps, cooled it to 1400 K in 9 ps and then to 100 K, and relaxed it. r²SCAN in our DFT code at 500 eV (PAW, Γ point, dipole correction) then relaxed it for up to 12 steps, towards 0.12 eV/Å. Atoms tagged 0 stayed where the potentials put them, and those tagged 2 moved as one body. The undoped stacks' and crystalline oxides' values were calculated beforehand in our DFT code, with the same PAW files. A threshold shift is the vacuum step of a blank, which is the same stack with a layer of HfO₂, less this stack's. The learned potential is poor for open 4f shells, so it melted La in place of Pr, and only the DFT relaxation tells the two apart. There Pr is trivalent, with its 4f electrons held in the core, so their levels are left out of the gap.", "check_against_measurements": "This method missed its check: for six elements, differences between mean shifts were 0.32 V off, where 0.25 was allowed and predicting no change gives 0.44. That supports a large change's direction, and not its size. The other quantities are unchecked. No measured shift was compared for Pr.", "limits": "There is no silicon channel, gate metal or fixed charge, and the layer was put at the interface by hand. The potentials have no explicit long-range electrostatics. PET-MAD's energies favour large dipoles more than r²SCAN's do, so it probably exaggerates differences between layers. The slab's free faces can set its gap. The melt's height is fixed by an assumed volume for each oxide, which the added thickness mostly repeats.", "note": "This is one small glass. Its step scatters from glass to glass by 0.6 to 1.2 V, depending on the layer, so only the mean of many is a prediction. A state's shares are as our DFT code divides it among the atoms, and another division would give other shares.", "caution": "Some of these results are doubtful; see the notes after them.", "zero_of_the_shifts": "The blank only adds HfO₂ to HfO₂, which should shift nothing, yet its vacuum step lies 0.26 ± 0.05 V from that of the stack with no layer, for an unknown cause. So the zero of these shifts is unsure by about that much, and those from the blank were mostly more negative than the measured ones. This layer's mean shift is negative from the blank and positive from the stack with no layer, so the calculation doesn't show which way it moves a threshold.", "threshold_shift_of_all_cells_V": {"mean": -0.26, "standard_error": 0.074, "cells": 127, "mean_from_the_stack_with_no_layer": 0.009}, "r2SCAN": {"vacuum_step_hafnia_less_silica_eV": -1.169, "slab_gap_eV": 3.824, "highest_filled_state_shares": {"O": 0.95, "Si": 0.01, "Hf": 0.01, "Ta": 0.01, "Pr": 0.01}, "lowest_empty_state_shares": {"O": 0.35, "Si": 0.01, "Hf": 0.04, "Ta": 0.58, "Pr": 0.02}, "threshold_shift_V": 0.203, "largest_force_left_eV_per_angstrom": 0.116, "dopants": {"Pr": {"effective_coordination_number": 5.12, "oxygen_bond_angstrom": 2.431, "share_of_its_oxygens_on_Si": 0.12, "share_of_its_oxygens_on_Hf": 0.62}, "Ta": {"effective_coordination_number": 5.14, "oxygen_bond_angstrom": 1.946, "share_of_its_oxygens_on_Si": 0.46, "share_of_its_oxygens_on_Hf": 0.31}}, "Si_O_Si_bridges": 42, "oxygens_on_one_Si": 12, "O_O_bonds": 0}, "HSE06_on_that_structure": {"vacuum_step_hafnia_less_silica_eV": -1.242, "slab_gap_eV": 4.938}, "structure_from_the_learned_potentials": {"cell_angstrom": [10.5, 10.5, 30.0], "elements": "O Si Si Si O O O Si O O O O O O O Si O O Si Si O O Si O O Si O O Si O Si O Si O Si O O O Si O O O O O Si Si O O O Si O O O O Si O O Si O O O O O Si O Si O Si Si Si O O O O Hf O O O Hf Hf O Hf O Hf Hf O O Hf O O O O Hf O O O O Hf Hf O O O Hf O O Hf O O O O Hf O Hf Hf O O Hf Hf Hf O O O O O O O O O Hf O O Hf Hf Hf Hf O O O O Hf O O O O O O O Ta O O O O O O O O Pr O O O Ta O Ta Ta Pr O O Ta O Ta", "tags": "00010101100101010011101101110001011110000001000010010101011110101100010112121211111222221212111212222222112122211212121121221211112122121122211111111111111111111111111111", "positions_angstrom": [[7.743, 0.365, 5.732], [9.655, 6.299, 8.351], [7.18, 1.645, 6.607], [6.86, 4.025, 11.729], [1.966, 5.513, 5.934], [2.4, 3.325, 9.838], [10.245, 7.582, 7.566], [1.846, 9.607, 10.533], [1.966, 0.705, 10.927], [6.762, 8.245, 5.538], [7.498, 1.3, 8.185], [5.969, 7.0, 14.321], [8.402, 5.485, 7.7], [7.306, 9.905, 10.199], [0.429, 5.288, 8.272], [4.379, 6.786, 13.968], [3.124, 0.401, 6.959], [3.268, 7.054, 7.697], [2.619, 9.339, 13.517], [5.277, 6.354, 11.149], [5.846, 4.851, 10.756], [9.973, 4.476, 5.981], [7.035, 5.756, 14.206], [6.967, 8.277, 16.825], [5.882, 6.712, 7.525], [5.926, 3.24, 15.824], [0.393, 8.861, 10.664], [6.363, 2.72, 12.552], [1.796, 0.036, 7.828], [5.55, 1.588, 6.408], [4.544, 6.226, 8.283], [2.616, 9.038, 11.9], [3.195, 3.532, 8.375], [9.385, 6.788, 9.898], [9.389, 2.869, 11.83], [7.233, 5.304, 12.674], [8.214, 3.576, 10.947], [1.057, 1.199, 8.723], [6.973, 10.341, 8.734], [4.412, 6.795, 5.398], [4.245, 4.676, 7.901], [9.366, 8.758, 5.546], [4.045, 2.17, 8.484], [6.182, 7.7, 11.348], [7.913, 9.271, 6.127], [8.308, 4.665, 6.303], [7.144, 5.593, 5.499], [2.264, 9.379, 8.874], [4.311, 6.228, 12.449], [2.872, 6.86, 6.119], [5.365, 10.351, 8.376], [4.43, 6.644, 9.821], [7.734, 9.245, 7.776], [3.733, 5.752, 15.012], [6.051, 6.814, 5.913], [0.148, 2.582, 10.885], [7.751, 3.126, 6.277], [9.836, 7.734, 11.158], [9.747, 3.987, 12.997], [1.154, 9.493, 14.33], [1.519, 4.846, 14.077], [1.903, 3.441, 7.363], [8.579, 8.456, 11.901], [0.908, 4.65, 6.84], [0.262, 6.446, 15.596], [7.091, 9.033, 11.54], [0.64, 10.018, 6.857], [0.274, 8.526, 6.366], [4.538, 0.976, 7.526], [1.43, 2.016, 10.087], [1.712, 7.989, 5.728], [10.472, 6.786, 12.377], [8.825, 7.384, 20.33], [2.242, 5.786, 22.78], [10.034, 2.271, 20.44], [10.215, 2.291, 22.574], [1.799, 4.546, 17.089], [2.243, 9.287, 22.783], [4.694, 2.282, 20.501], [4.834, 5.838, 20.438], [8.719, 2.271, 18.761], [9.891, 5.681, 20.486], [8.982, 5.023, 18.673], [3.709, 9.286, 24.181], [6.373, 0.543, 23.079], [7.488, 2.294, 22.781], [4.96, 5.792, 22.597], [6.373, 7.54, 23.079], [8.764, 3.939, 20.793], [5.004, 0.54, 24.553], [3.58, 0.529, 20.649], [7.819, 4.043, 24.597], [9.977, 9.239, 20.401], [6.346, 5.791, 18.931], [0.89, 4.088, 20.823], [7.486, 9.292, 22.784], [0.901, 2.28, 18.944], [3.708, 2.285, 24.181], [8.965, 2.291, 24.161], [10.258, 7.541, 24.528], [7.817, 0.544, 24.596], [10.214, 5.79, 22.574], [3.707, 5.786, 24.178], [4.96, 9.291, 22.598], [0.879, 9.235, 18.951], [2.172, 0.529, 19.16], [2.56, 7.535, 24.597], [8.626, 9.388, 18.843], [2.561, 4.036, 24.597], [5.004, 7.537, 24.554], [1.129, 0.536, 23.062], [6.099, 4.085, 20.905], [2.224, 7.583, 19.442], [1.128, 4.036, 23.059], [3.386, 9.178, 18.92], [2.56, 0.535, 24.602], [7.316, 3.937, 19.209], [8.965, 5.79, 24.161], [2.243, 3.998, 19.215], [3.602, 7.551, 20.883], [10.259, 4.037, 24.53], [6.05, 9.481, 18.864], [10.256, 0.54, 24.529], [5.004, 4.039, 24.555], [6.124, 7.619, 20.764], [4.961, 2.293, 22.598], [6.114, 0.479, 20.971], [2.492, 0.341, 16.985], [4.767, 9.296, 20.484], [0.834, 7.519, 20.948], [2.243, 2.284, 22.783], [7.34, 7.711, 18.811], [1.128, 7.537, 23.059], [8.964, 9.29, 24.161], [7.426, 0.558, 19.289], [7.487, 5.791, 22.782], [8.535, 6.177, 14.631], [8.88, 0.56, 20.705], [7.818, 7.54, 24.596], [6.373, 4.042, 23.08], [10.214, 9.29, 22.574], [3.627, 4.071, 20.697], [0.889, 0.521, 20.865], [7.638, 0.655, 17.15], [8.328, 2.236, 14.876], [1.964, 2.484, 15.045], [4.345, 3.456, 16.203], [2.706, 4.215, 15.523], [6.333, 4.506, 14.914], [0.783, 5.975, 18.866], [8.788, 1.5, 12.491], [10.314, 0.825, 16.139], [6.492, 10.186, 12.507], [3.601, 8.193, 14.15], [3.34, 5.88, 18.978], [7.052, 3.314, 17.015], [9.047, 8.932, 16.033], [3.358, 2.322, 18.902], [9.096, 7.122, 17.488], [6.138, 2.215, 19.126], [10.216, 5.611, 17.252], [9.761, 3.876, 16.516], [10.322, 5.593, 13.822], [7.198, 1.186, 13.572], [5.686, 10.008, 16.284], [3.199, 0.224, 14.173], [5.88, 1.774, 15.048], [1.671, 0.677, 15.413], [7.515, 10.15, 14.759], [8.853, 2.149, 16.622]]}, "structure_after_r2SCAN": {"cell_angstrom": [10.5, 10.5, 30.0], "elements": "O Si Si Si O O O Si O O O O O O O Si O O Si Si O O Si O O Si O O Si O Si O Si O Si O O O Si O O O O O Si Si O O O Si O O O O Si O O Si O O O O O Si O Si O Si Si Si O O O O Hf O O O Hf Hf O Hf O Hf Hf O O Hf O O O O Hf O O O O Hf Hf O O O Hf O O Hf O O O O Hf O Hf Hf O O Hf Hf Hf O O O O O O O O O Hf O O Hf Hf Hf Hf O O O O Hf O O O O O O O Ta O O O O O O O O Pr O O O Ta O Ta Ta Pr O O Ta O Ta", "tags": "00010101100101010011101101110001011110000001000010010101011110101100010112121211111222221212111212222222112122211212121121221211112122121122211111111111111111111111111111", "positions_angstrom": [[7.743, 0.365, 5.732], [9.655, 6.299, 8.351], [7.18, 1.645, 6.607], [7.052, 3.995, 11.636], [1.966, 5.513, 5.934], [2.46, 3.327, 9.845], [10.245, 7.582, 7.566], [1.945, 9.571, 10.518], [2.111, 0.669, 10.891], [6.762, 8.245, 5.538], [7.498, 1.3, 8.185], [6.342, 6.97, 14.217], [8.402, 5.485, 7.7], [7.366, 9.912, 10.188], [0.429, 5.288, 8.272], [4.747, 6.79, 13.902], [3.124, 0.401, 6.959], [3.268, 7.054, 7.697], [2.965, 9.294, 13.369], [5.44, 6.291, 11.075], [6.023, 4.806, 10.662], [9.973, 4.476, 5.981], [7.396, 5.717, 14.08], [7.479, 8.17, 16.641], [5.882, 6.712, 7.525], [6.323, 3.213, 15.718], [0.49, 8.855, 10.7], [6.573, 2.697, 12.479], [1.796, 0.036, 7.828], [5.55, 1.588, 6.408], [4.544, 6.226, 8.283], [2.828, 8.952, 11.774], [3.195, 3.532, 8.375], [9.415, 6.801, 9.885], [9.533, 2.819, 11.77], [7.484, 5.292, 12.532], [8.402, 3.543, 10.853], [1.057, 1.199, 8.723], [6.973, 10.341, 8.734], [4.412, 6.795, 5.398], [4.245, 4.676, 7.901], [9.366, 8.758, 5.546], [4.045, 2.17, 8.484], [6.328, 7.648, 11.224], [7.913, 9.271, 6.127], [8.308, 4.665, 6.303], [7.144, 5.593, 5.499], [2.264, 9.379, 8.874], [4.573, 6.135, 12.435], [2.872, 6.86, 6.119], [5.365, 10.351, 8.376], [4.468, 6.58, 9.832], [7.734, 9.245, 7.776], [4.08, 5.836, 15.002], [6.051, 6.814, 5.913], [0.291, 2.531, 10.865], [7.751, 3.126, 6.277], [9.94, 7.703, 11.141], [9.97, 3.882, 12.945], [1.561, 9.43, 14.274], [1.908, 4.785, 13.874], [1.903, 3.441, 7.363], [8.69, 8.431, 11.883], [0.908, 4.65, 6.84], [0.716, 6.44, 15.357], [7.2, 8.986, 11.501], [0.64, 10.018, 6.857], [0.274, 8.526, 6.366], [4.538, 0.976, 7.526], [1.545, 1.976, 10.072], [1.712, 7.989, 5.728], [10.658, 6.709, 12.257], [9.467, 7.327, 20.089], [2.894, 5.71, 22.526], [10.658, 2.208, 20.19], [10.868, 2.215, 22.32], [2.218, 4.471, 16.894], [2.895, 9.211, 22.529], [5.311, 2.198, 20.272], [5.437, 5.757, 20.187], [9.319, 2.228, 18.512], [10.526, 5.628, 20.246], [9.571, 4.966, 18.451], [4.361, 9.209, 23.926], [7.025, 0.466, 22.824], [8.141, 2.217, 22.527], [5.613, 5.715, 22.342], [7.025, 7.464, 22.825], [9.397, 3.87, 20.565], [5.656, 0.463, 24.299], [4.208, 0.438, 20.413], [8.471, 3.966, 24.343], [10.614, 9.165, 20.145], [6.941, 5.709, 18.701], [1.526, 4.031, 20.55], [8.138, 9.216, 22.53], [1.526, 2.195, 18.7], [4.361, 2.209, 23.926], [9.618, 2.214, 23.907], [10.91, 7.465, 24.274], [8.47, 0.467, 24.342], [10.866, 5.714, 22.319], [4.36, 5.709, 23.924], [5.613, 9.215, 22.343], [1.507, 9.169, 18.696], [2.799, 0.447, 18.929], [3.213, 7.459, 24.343], [9.247, 9.328, 18.575], [3.213, 3.96, 24.342], [5.656, 7.461, 24.3], [1.781, 0.46, 22.807], [6.72, 4.012, 20.674], [2.85, 7.511, 19.17], [1.781, 3.959, 22.805], [4.033, 9.108, 18.639], [3.212, 0.459, 24.347], [7.919, 3.873, 19.002], [9.618, 5.713, 23.907], [2.87, 3.9, 18.963], [4.231, 7.472, 20.609], [10.911, 3.961, 24.275], [6.666, 9.442, 18.639], [10.908, 0.464, 24.275], [5.656, 3.963, 24.301], [6.758, 7.548, 20.514], [5.614, 2.216, 22.344], [6.754, 0.396, 20.733], [3.077, 0.292, 16.757], [5.394, 9.22, 20.243], [1.484, 7.458, 20.698], [2.896, 2.208, 22.529], [7.944, 7.621, 18.574], [1.78, 7.46, 22.805], [9.617, 9.214, 23.907], [8.056, 0.499, 19.062], [8.14, 5.715, 22.528], [8.904, 6.08, 14.506], [9.526, 0.492, 20.452], [8.471, 7.464, 24.341], [7.025, 3.965, 22.825], [10.866, 9.214, 22.32], [4.25, 3.992, 20.444], [1.529, 0.442, 20.616], [8.186, 0.581, 16.936], [8.683, 2.157, 14.674], [2.479, 2.451, 14.853], [4.757, 3.482, 16.105], [3.128, 4.206, 15.325], [6.703, 4.456, 14.776], [1.347, 6.003, 18.605], [8.934, 1.4, 12.32], [10.802, 0.853, 15.949], [6.567, 10.094, 12.498], [4.03, 8.232, 14.014], [3.934, 5.784, 18.719], [7.532, 3.277, 16.836], [9.531, 9.051, 15.946], [3.989, 2.229, 18.666], [9.642, 7.105, 17.285], [6.754, 2.137, 18.916], [10.74, 5.59, 17.023], [10.209, 3.899, 16.175], [10.658, 5.491, 13.693], [7.416, 1.099, 13.457], [6.15, 9.925, 16.235], [3.55, 0.232, 13.871], [6.232, 1.72, 15.002], [2.163, 0.661, 15.236], [7.885, 10.097, 14.594], [9.318, 2.162, 16.364]]}, "notes_on_the_results": {"known_limit": "Where our DFT code holds a lanthanide's 4f shell in the core, it uses pslibrary's PAW files with an added f projector. That projector was set by agreement with VASP, so a repeat in VASP isn't wholly independent. "}, "run_times": ["melt and quench of 2 cells with the learned potential PET-MAD, 64 runs (170 atoms): 3,091 to 5,997 s each on 4 vCPUs (AMD EPYC, Intel Xeon).", "r²SCAN relaxation in our DFT code, 128 runs (170 atoms): 136 to 836 s each on 16 vCPUs (AMD EPYC, Intel Xeon).", "HSE06 single point in our DFT code, 4 runs (170 atoms): 491 to 578 s each on 16 vCPUs (AMD EPYC)."]}